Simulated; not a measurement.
{"formula": "Sc4GaN2S", "space_group": "P-6m2", "property": "electric field gradients and quadrupole couplings", "method": {"name": "r²SCAN", "program": "dft", "known_error": "In our tests on 74 crystals, 83 quadrupole couplings of various elements lay typically 10% from the measured ones, and within 25% four times in five, though small ones can be far off."}, "notes": ["The gradients are for atoms at rest. Vzz is the tensor's principal value of largest size. A coupling is the size of eQVzz/h, for the isotope's tabulated quadrupole moment Q (Stone, IAEA, INDC(NDS)-0833, 2021). A site's number counts its element's sites in the structure's order."], "caution": "Some of these results are doubtful; see the notes after them.", "structure": {"cell": {"a": 3.301, "c": 12.795}, "sites": [["Sc", "2g", 0, 0, 0.3617], ["Sc", "2h", "1/3", "2/3", 0.1733], ["Ga", "1a", 0, 0, 0], ["N", "2i", "2/3", "1/3", 0.2701], ["S", "1d", "1/3", "2/3", 0.5]], "relaxed_in": "r²SCAN", "starting_structure": "a calculated one from the Open Quantum Materials Database"}, "values": {"sites": {"Sc1": {"Vzz_1e21_V_per_m2": -0.05, "asymmetry": 0.0, "isotope": "45Sc", "quadrupole_coupling_size_MHz": 0.24, "highest_NQR_line_MHz": 0.051}, "Sc2": {"Vzz_1e21_V_per_m2": 0.61, "asymmetry": 0.0, "isotope": "45Sc", "quadrupole_coupling_size_MHz": 3.25, "highest_NQR_line_MHz": 0.696}, "Ga": {"Vzz_1e21_V_per_m2": -18.0, "asymmetry": 0.0, "Vzz_axis": "along c", "isotope": "69Ga", "quadrupole_coupling_size_MHz": 74.4, "highest_NQR_line_MHz": 37.2}, "N": {"Vzz_1e21_V_per_m2": 0.16, "asymmetry": 0.0, "isotope": "14N", "quadrupole_coupling_size_MHz": 0.078, "highest_NQR_line_MHz": 0.058}, "S": {"Vzz_1e21_V_per_m2": 3.51, "asymmetry": 0.0, "isotope": "33S", "quadrupole_coupling_size_MHz": 5.9, "highest_NQR_line_MHz": 2.95}}}, "ground_state": {"method": "r²SCAN", "program": "dft", "energy_above_hull_meV_per_atom": 79, "magnetic_order": "none"}, "notes_on_the_results": {"notes": ["By Löwdin's projections, Ga's p orbital along the axis of Vzz holds 1.15 electrons, and the two across it 0.64 each on average. These counts move charge from anions to cations, so they compare only between sites with like neighbours, and to about 0.03 electron. In our tests such counts followed large changes of a gradient, but not always those of about 10%.", "At Sc1, Sc2, N and S, a coarser mesh of k-points may change the gradient by up to a quarter, or by 0.04 × 10²¹ V/m² where it is small."]}, "run_times": {"this_property": ["r²SCAN single point with electric field gradients (8 atoms, 4,375 k-points): 14 s on 16 vCPUs (AMD EPYC).", "r²SCAN single point with electric field gradients (8 atoms, 1,805 k-points): 23 s on 4 vCPUs (AMD EPYC).", "r²SCAN single point (8 atoms, 900 k-points): 22 s on 4 vCPUs (AMD EPYC).", "Together these used 6.7 vCPU-minutes."]}}